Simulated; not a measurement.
{"formula": "Li8GeO6", "space_group": "P6_3cm", "property": "second-order optical susceptibility", "method": {"name": "r²SCAN perturbation theory to third order, for the electrons at low frequency with the ions held", "program": "The DFT code, with our own scripts for the figures over directions", "known_error": "In our tests on 17 crystals with gaps over 1.5 eV in r²SCAN, a main entry was typically 15% from the one measured with infrared light and at worst 3 times it, in NaNO₂, and small entries were far rougher."}, "notes": ["The response has local fields but no excitons, and keeps r²SCAN's own gap, which is about 4.4 eV on its k-mesh, though a mesh can miss the band edges.", "d is half of χ⁽²⁾, in Voigt's notation with x along a and z along c. Symmetry, and Kleinman's at low frequency, gives the entries that aren't listed, and all change sign in the inverted crystal.", "A powder's d is Kurtz and Perry's root mean square over orientations, which ignores phase matching. The largest d is a size, without its sign.", "Miller's ratio is the powder's d over the cube of the mean linear susceptibility.", "The remaining notes are on the crystal's structure and ground state.", "The gap in r²SCAN is typically 20 to 30% too narrow, by our tests."], "caution": "The crystal's structure or ground state is in some doubt; see the notes after the results.", "values": {"powder_d_pm_per_V": 0.37, "largest_d_with_pump_and_harmonic_polarised_alike_pm_per_V": 0.42, "light_polarised_for_that_d": "at θ = 57° from z, at any φ", "d_pm_per_V": {"d31": 0.39, "d33": -0.17}, "refractive_indices_for_light_polarised": {"across c": 1.659, "along c": 1.664}, "miller_ratio_pm_per_V": 0.068}, "structure": {"cell": {"a": 5.473, "c": 10.673}, "sites": [["Li", "4b", "1/3", "2/3", 0], ["Li", "6c", 0.3125, 0, 0.1399], ["Li", "6c", 0.3969, 0, 0.7793], ["Ge", "2a", 0, 0, 0.4108], ["O", "2a", 0, 0, 0.2427], ["O", "4b", "1/3", "2/3", 0.1911], ["O", "6c", 0.3065, 0, 0.9578]], "relaxed_in": "r²SCAN", "starting_structure": "a measured one from the Crystallography Open Database"}, "ground_state": {"method": "r²SCAN", "program": "dft", "energy_above_hull_meV_per_atom": 4, "magnetic_order": "none"}, "notes_on_the_results": {"notes": ["The remaining notes are on the crystal's structure and ground state.", "Learned potentials relaxed some other structures of this formula and put them higher, and DFT didn't calculate them, so one may still be lower."]}, "run_times": {"this_property": ["r²SCAN DFPT Raman tensors and χ⁽²⁾ with their ground state (30 atoms, 18 k-points, 32-point k-mesh for the density and further k-points of its own for the field's response): 44 s on 16 vCPUs (AMD EPYC)."]}}